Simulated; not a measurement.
{"formula": "Ba8As5", "space_group": "C2/m", "property": "relaxed structure and formation energy", "method": {"name": "r²SCAN+rVV10", "program": "dft"}, "notes": ["A learned potential took the relaxation's first steps, and DFT finished it. No distortion of lower symmetry was looked for, except any that an order of spins or orbitals brings, so the crystal may be unstable against one.", "A label such as Ba1 counts that element's sites, in the structure's order.", "The formation energy is relative to bcc Ba and grey As.", "Our list of phases has no other structure of this formula, so none was compared."], "caution": "Some of these results are doubtful; see the notes after them.", "values": {"formation_energy_eV_per_atom": -1.196, "energy_above_hull_meV_per_atom": 121, "cohesive_energy_eV_per_atom": 3.74, "band_gap_eV": 0.0, "states_at_fermi_level_per_eV_per_atom": 0.19, "unenhanced_sommerfeld_coefficient_mJ_per_K2_per_mol_of_atoms": 0.45, "density_g_per_cm3": 4.05, "volume_Å3_per_atom": 46.47, "magnetic_order": "antiferromagnetic", "kind_of_order_is_decided_in_this_method": false, "net_moment_μB_per_formula_unit": 0.0, "dimensions_of_bonding": 3, "is_polar": false, "nearest_neighbours_Å": {"Ba–As": 3.13}, "neighbours": {"Ba1": "4 As (3 at 3.30 and 1 at 3.32 Å) [BaAs₄, with angles of 84, 95, 100 and 130°]", "Ba2": "3 As (1 at 3.13 and 2 at 3.18 Å) [BaAs₃, with angles of 91 and 97°]", "Ba3": "4 As (1 at 3.20, 1 at 3.32 and 2 at 3.34 Å) [BaAs₄, with angles of 83 to 139°]", "As1": "6 Ba (2 at 3.32 and 4 at 3.34 Å)", "As2": "6 Ba (2 at 3.18, 2 at 3.30 and 2 at 3.32 Å)", "As3": "6 Ba at 3.13 to 3.34 Å"}, "lowest_mixture_of_other_formulas": [{"formula": "Ba20As13", "space_group": "Fdd2", "share_of_atoms": 0.508, "formation_energy_eV_per_atom": -1.345, "structure_is_from": "the Materials Project"}, {"formula": "Ba5As3", "space_group": "P6_3/mcm", "share_of_atoms": 0.492, "formation_energy_eV_per_atom": -1.288, "structure_is_from": "the Materials Project"}], "energy_above_that_mixture_meV_per_atom": 121}, "structure": {"cell": {"a": 15.309, "b": 9.575, "c": 10.891, "beta": 130.82}, "sites": [["Ba", "4i", 0.004, 0, 0.6992], ["Ba", "4i", 0.4623, 0, 0.6659], ["Ba", "8j", 0.2228, 0.2172, 0.1684], ["As", "2a", 0, 0, 0], ["As", "4h", 0, 0.2629, 0.5], ["As", "4i", 0.2868, 0, -0.0027]], "relaxed_in": "r²SCAN+rVV10", "before_relaxation": {"source": "a calculated one from the Alexandria database", "space_group": "C2/m", "cell": {"a": 15.56, "b": 9.658, "c": 11.162, "beta": 131.61}, "sites": [["Ba", "4i", 0.003, 0, 0.6997], ["Ba", "4i", 0.463, 0, 0.6604], ["Ba", "8j", 0.2212, 0.2198, 0.1646], ["As", "2a", 0, 0, 0], ["As", "4h", 0, 0.2596, 0.5], ["As", "4i", 0.2858, 0, 0.0015]]}}, "notes_on_the_results": {"notes": ["The hull is built from a list of measured and predicted phases of these elements, in the same method. Most of those were relaxed by a learned potential and then loosely by DFT, which in a few left the potential's cell as it was. Unlike the crystal, the competing phases and elements weren't searched for opposed orders of spins that no one atom holds, which could lower some of them.", "The states at the Fermi level are averaged over about 0.1 eV. Its bands overlap so little that this average may be what gives it most of them, so they and the Sommerfeld coefficient are only rough.", "Another order may be lowest once the structure distorts, so the kind of order isn't decided.", "Through their 4 As, Ba1 and Ba3 each share edges with 5 Ba, and corners with 10 Ba (Ba–As–Ba 90 to 180°). Through its 3 As, Ba2 shares edges with 3 Ba, and corners with 9 Ba (Ba–As–Ba 90 to 171°).", "Each spin is spread over several atoms or lies between them. The spin density's absolute value adds up to 0.88 μB per formula unit, and the moments within atomic spheres, without their signs, to 0.07. The state that counts as parallel spins has a net moment of 0.91 μB per formula unit. DFT often gives a metal weak moments that the real one lacks, so this one's may not be real.", "It has no gap, as the valence and conduction bands overlap, by at least 0.15 eV.", "Its bands, in r²SCAN+rVV10, touch or overlap only slightly, and that functional can close a real gap.", "In a separate calculation of its elastic constants, with parallel spins, a strained cell relaxed to 2 meV per atom below this state, so the crystal would distort."], "on_the_method": {"known_error": "On compounds with a large volume per atom in our tests, it missed measured formation enthalpies by 0.06 eV per atom and volumes by 1.7% on average. Its competing phases and elements may have used any of our builds. Put on one zero, their energies agreed within 0.13 meV per atom in nine of ten, but about one magnetic run in fifty ended in another state."}}, "run_times": {"relaxation_and_ground_state": ["The learned potential PET-MAD, first guess at the structure, which DFT may not use (13 atoms): 14 s on 4 vCPUs (Intel Xeon).", "r²SCAN+rVV10 single point (13 atoms, 16 k-points, spin-polarised): 24 s on 4 vCPUs (Intel Xeon).", "r²SCAN+rVV10 single point, 10 runs (light settings): from 8 s (13 atoms, 80 k-points) to 32 s (26 atoms, 48 k-points, spin-polarised) on 16 vCPUs (AMD EPYC), summing to 3.2 min.", "r²SCAN+rVV10 relaxation, 5 runs (13 atoms): from 20 s (160 k-points, 2 steps) to 40 s (4×4×4 k-mesh, spin-polarised, 7 steps) on 16 vCPUs (AMD EPYC), summing to 2.4 min.", "r²SCAN+rVV10 single point, 21 runs (spin-polarised): from 9 s (13 atoms, 36 k-points, light settings) to 2.1 min (26 atoms, 96 k-points) on 16 vCPUs (Intel Xeon), summing to 15 min.", "r²SCAN+rVV10 relaxation (26 atoms, 80 k-points, spin-polarised, 2 steps): 1.9 min on 16 vCPUs (Intel Xeon).", "r²SCAN+rVV10 single point with band energies, 2 runs (26 atoms, 80 k-points, spin-polarised): 89 s (bands at 30 k-points) and 3.1 min (bands at 92 k-points) on 16 vCPUs (Intel Xeon).", "Together these used 7.4 vCPU-hours."]}}